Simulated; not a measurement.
{"formula": "Li15Pd4", "space_group": "I-43d", "property": "relaxed structure and formation energy", "method": {"name": "r²SCAN", "program": "dft", "known_error": "On alloys and other crystals with few anions or none in our tests, it missed measured formation enthalpies by 0.05 eV per atom and volumes by 1.5% on average. Its competing phases and elements may have used one too. Put on one zero, their energies agreed within 0.13 meV per atom in nine of ten, but about one magnetic run in fifty ended in another state."}, "notes": ["A learned potential took the relaxation's first steps, and DFT finished it. No distortion of lower symmetry was looked for, except any that an order of spins or orbitals brings, so the crystal may be unstable against one.", "The hull is built from a list of measured and predicted phases of these elements, in the same method. Most of those were relaxed by a learned potential and then loosely by DFT, which in a few left the potential's cell as it was.", "In our tests the cohesive energies of 22 transition metals missed by 0.4 eV per atom on average, and a compound carries its elements' errors in proportion.", "The states at the Fermi level are averaged over about 0.1 eV.", "A label such as Li1 counts that element's sites, in the structure's order.", "The formation energy is relative to bcc Li and fcc Pd (ferromagnetic in r²SCAN, unlike the real metal; the moments lower that metal by about 10 meV per Pd atom).", "Our list of phases has no other structure of this formula, so none was compared."], "values": {"formation_energy_eV_per_atom": -0.232, "energy_above_hull_meV_per_atom": 0, "cohesive_energy_eV_per_atom": 2.34, "band_gap_eV": 0.0, "states_at_fermi_level_per_eV_per_atom": 0.28, "unenhanced_sommerfeld_coefficient_mJ_per_K2_per_mol_of_atoms": 0.65, "density_g_per_cm3": 2.95, "volume_Å3_per_atom": 15.67, "magnetic_order": "none", "dimensions_of_bonding": 3, "is_polar": false, "nearest_neighbours_Å": {"Li–Pd": 2.61, "Li–Li": 2.69}, "neighbours": {"Li1": "8 Li (4 at 2.75 and 4 at 2.77 Å) and 4 Pd at 2.86 Å [distorted cuboctahedron]", "Li2": "3 Pd (1 at 2.61, 1 at 2.75 and 1 at 2.80 Å) and 10 Li at 2.69 to 3.27 Å", "Pd": "12 Li at 2.61 to 2.86 Å [distorted anticuboctahedron]"}, "lowest_mixture_of_other_formulas": [{"formula": "Li7Pd2", "space_group": "P-3m1", "share_of_atoms": 0.947, "formation_energy_eV_per_atom": -0.234, "structure_is_from": "Alexandria"}, {"formula": "Li", "share_of_atoms": 0.053}], "energy_above_that_mixture_meV_per_atom": -11}, "structure": {"cell": {"a": 10.6}, "sites": [["Li", "12a", 0.375, 0, 0.25], ["Li", "48e", 0.0398, 0.38, 0.1545], ["Pd", "16c", 0.2049, 0.2049, 0.2049]], "relaxed_in": "r²SCAN", "before_relaxation": {"source": "a calculated one from the Materials Project", "space_group": "I-43d", "cell": {"a": 10.559}, "sites": [["Li", "12a", 0.375, 0, 0.25], ["Li", "48e", 0.0396, 0.3803, 0.1555], ["Pd", "16c", 0.2058, 0.2058, 0.2058]]}}, "notes_on_the_results": {"notes": ["The relaxed crystal is itself among the listed phases, one from the Materials Project, and the Materials Project or the COD lists a sample in its space group.", "No moments survive from a start with parallel spins."]}, "run_times": {"relaxation_and_ground_state": ["The learned potential PET-MAD, first guess at the structure, which DFT may not use (38 atoms): 19 s on 4 vCPUs (AMD EPYC).", "r²SCAN single point, 2 runs (38 atoms): 23 s (4×4×4 k-mesh, light settings) and 49 s (3×3×3 k-mesh, spin-polarised) on 4 vCPUs (AMD EPYC).", "r²SCAN single point, 2 runs (38 atoms): 18 s (6×6×6 k-mesh) and 18 s (4×4×4 k-mesh, spin-polarised, light settings) on 16 vCPUs (AMD EPYC).", "r²SCAN relaxation (38 atoms, 4×4×4 k-mesh, 4 steps): 18 s on 16 vCPUs (AMD EPYC).", "r²SCAN single point with band energies (38 atoms, 5×5×5 k-mesh, bands at 32 k-points): 29 s on 16 vCPUs (AMD EPYC).", "Together these used 28 vCPU-minutes."]}}